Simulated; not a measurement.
{"formula": "C22H10O4", "space_group": "P-1", "property": "orbital make-up of the electronic states", "method": {"name": "r²SCAN+rVV10, with Löwdin's projections of the states", "program": "our DFT code", "known_error": "In our tests on 61 crystals, our DFT code and VASP agreed within 0.05 eV on a centre and 1 point on a share nine times in ten, but another choice of orbitals often changes a share by 10 to 60% of itself, and typically moves a centre by 0.1 eV, or by 0.3 for an early metal's d and 0.7 for a metal's p."}, "notes": ["Our DFT code projects the states on free atoms' orbitals, made orthogonal by Löwdin's method, and our own script averages over energy, so counts and shares are approximate.", "A shell's centre is the mean energy of the middle 80% of its filled states, over all its element's atoms, and its marks are the means around their 10% and 90% points. Its count includes its share of the bonds, so a formally empty shell has one too.", "What a shell has below the lowest energy that is counted, as in the 2s bands of N, O and F, is left out, so its count can be short.", "Energies are from the valence-band top, and states are counted down to −12 eV. A shell may have gaps between its marks, so its centre is a mean and needn't be a level. Weight in a distant band can pull a mark far out, and the centre too.", "The shares of the highest filled and the lowest empty state are means over any states that are degenerate with them. Those within 0.3 eV can differ, since a flatter band nearby can outweigh that state.", "The rest of the states lies in shells that aren't named, such as most elements' outer s, or in no orbital, as between the atoms."], "caution": "The crystal's structure or ground state is in some doubt; see the notes after the results.", "structure": {"cell": {"a": 4.65, "b": 7.144, "c": 11.055, "alpha": 100.52, "beta": 92.69, "gamma": 97.47}, "sites": [["C", "2i", 0.0052, 0.2443, 0.0484], ["C", "2i", 0.0353, 0.7732, 0.8222], ["C", "2i", 0.1062, 0.3202, 0.3964], ["C", "2i", 0.1196, 0.8119, 0.5795], ["C", "2i", 0.1503, 0.3404, 0.2753], ["C", "2i", 0.2637, 0.9041, 0.797], ["C", "2i", 0.2624, 0.3752, 0.0244], ["C", "2i", 0.3042, 0.9243, 0.6762], ["C", "2i", 0.3177, 0.3865, 0.9033], ["C", "2i", 0.3931, 0.4813, 0.2523], ["C", "2i", 0.4461, 0.4899, 0.1218], ["H", "2i", 0.1518, 0.8263, 0.4849], ["H", "2i", 0.1752, 0.2989, 0.828], ["H", "2i", 0.2519, 0.4066, 0.4709], ["H", "2i", 0.4084, 0.9884, 0.8727], ["H", "2i", 0.4799, 0.0283, 0.6576], ["O", "2i", 0.1655, 0.8436, 0.0369], ["O", "2i", 0.4525, 0.4117, 0.6636]], "relaxed_in": "r²SCAN+rVV10", "starting_structure": "a measured one from the Crystallography Open Database"}, "values": {"filled_shells": {"C 2p": {"electrons_per_atom": 2.7, "centre_eV": -4.54, "lower_mark_eV": -9.3, "upper_mark_eV": -0.7}, "H 1s": {"electrons_per_atom": 0.7, "centre_eV": -5.23, "lower_mark_eV": -9.4, "upper_mark_eV": -2.6}, "O 2p": {"electrons_per_atom": 4.6, "centre_eV": -2.9, "lower_mark_eV": -6.2, "upper_mark_eV": -0.2}}, "shares_within_0.3_eV_of_the_valence_band_top_percent": {"O 2p": 54, "C 2p": 41, "the rest": 4}, "shares_within_0.3_eV_of_the_conduction_band_bottom_percent": {"C 2p": 65, "O 2p": 33, "the rest": 2}, "shares_of_the_highest_filled_state_percent": {"O 2p": 53, "C 2p": 42, "the rest": 5}, "shares_of_the_lowest_empty_state_percent": {"C 2p": 64, "O 2p": 35, "the rest": 2}}, "ground_state": {"method": "r²SCAN+rVV10", "program": "our DFT code", "energy_above_hull_meV_per_atom": 242, "magnetic_order": "none"}, "notes_on_the_results": {"notes": ["The remaining notes are on the crystal's structure and ground state.", "In our tests on crystals of molecules, so narrow a gap in r²SCAN+rVV10 was typically 25 to 40% narrower than HSE06's, which may itself be too narrow."]}, "run_times": {"this_property": ["Our DFT code, r²SCAN+rVV10 single point with density of states (36 atoms, 72 k-points, 480-point k-mesh for the density of states): 64 s on 16 vCPUs (AMD EPYC)."]}}